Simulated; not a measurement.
{"material": "amorphous Al₂Mg₂O₅ on Ga₂AsP", "family": "amorphous insulators on silicon, germanium and other cubic channels", "design": {"channel": "Ga2AsP", "host": "Al", "guest": "Mg", "share": 0.5, "nitrogen": 0}, "what": "one periodic stack of amorphous Al₂Mg₂O₅ and Ga₂AsP(001), with two interfaces", "formula": "Al34Ga48Mg34As20O97P20", "method": "A stack is periodic, with two abrupt interfaces on Ga₂AsP(001), and has no native oxide, interlayer, hydrogen or fixed charge. Both of the channel's faces end in Ga. The insulator has just enough extra anions to take the electrons of the faces' cut bonds. The channel is an unstrained, ordered cell of eight atoms, and not a random alloy. The insulator was melted and quenched between the faces by the learned potential PET-MAD, with every mass set to 25 u, under restraints that keep the channel whole, its back bonds free of anions, the anions apart and the film unpolarised. Then r²SCAN relaxed it for up to about eight steps at one k-point, with the channel's inner planes held, and lined up the two sides by the potentials at their atoms. The insulator's edges are medians over 6 cells of the glass alone, which PET-MAD quenched and r²SCAN relaxed. They are from PBE0 with 1/ε∞ of exact exchange, in one snapshot of PET-MAD's zero-point and 300 K vibrations. The channel's edges are HSE06's at r²SCAN's lattice, with the valence edge raised as spin–orbit coupling raises r²SCAN's. The code is our DFT code, but for the channel's lattice and spin–orbit shift and the glass's ε∞, which are VASP's.", "check_against_measurements": {"summary": "This method failed its check, against internal photoemission from one group on 12 channels and photoemission from seven groups on silicon. Between channels, a change in the insulator's conduction edge over the channel's valence edge was 0.68 eV off (root mean square), where 0.5 was allowed and predicting no change gives 0.70. A change of insulator was 0.69 eV off for electrons, against 0.64, and 0.87 for holes, against 0.92. Without silica, both were about twice as far off as predicting no change. Against internal photoemission, the conduction edges of insulators other than silica lay 0.5 eV too low on silicon, on average, and 0.5 eV too high on germanium. Barriers for holes were 0.7 eV too high on average, and Al₂O₃'s and HfO₂'s on silicon 0.9 to 2.3 eV too high. Nine of the alloy channels weren't compared, SiGe among them. The channel's gap, which the barrier for electrons subtracts, is unchecked, as are the density, the permittivity and the bonds.", "properties": {}}, "caveats": ["The potential feels no long-range field, and it sets where the ions near the interface end up, and so the interface's dipole. Melting eight pairs again in r²SCAN moved their mean barriers by up to 0.7 eV, and the standard errors leave that out.", "A stack has a gap if r²SCAN gives it over 0.3 eV at its one k-point. The others are averaged in, and the mean is unsound if they are the majority.", "By our own rule, a cell is partly crystallised if its cations' strongest Bragg peak is over half a perfect crystal's. Glassy ones have 0.15 to 0.4 of it, and some lie between.", "The hybrid's gaps of these glasses can miss those of real films by about 2 eV either way. Silica's is 9.9 eV against a measured 8.9 (Afanas'ev and Stesmans, 2000)."], "this_stack": {"electron_barrier_ev": 1.223, "hole_barrier_ev": 3.552, "r2scan_gap_at_one_k_point_ev": 2.03}, "mean_of_all_stacks": {"electron_barrier_ev": 1.411, "hole_barrier_ev": 3.367, "percent_with_a_gap": 100.0}, "partly_crystallised": false, "strongest_bragg_peak_of_the_cations": 0.204, "mean_atom_of_the_channel_faces": {"bonds_to_insulator_anions": 2.062, "bonds_to_insulator_cations": 0.5, "bonds_along_the_face": 0.0, "share_with_under_four_bonds": 0.0}, "largest_force_left_ev_angstrom": 0.062, "quench_ps": 13.8, "structure_from_learned_potential": {"lattice_angstrom": [[11.115, 0.0, 0.0], [0.0, 11.115, 0.0], [0.0, 0.0, 31.336]], "sites_fractional": [["Ga", 0.0008, 0.993, 0.4447], ["Ga", 0.2801, 0.2573, 0.4503], ["Ga", 0.9839, 0.489, 0.4311], ["Ga", 0.2796, 0.805, 0.4432], ["Ga", 0.5011, 0.0011, 0.44], ["Ga", 0.7611, 0.2889, 0.4453], ["Ga", 0.4823, 0.4941, 0.4493], ["Ga", 0.7622, 0.776, 0.4577], ["P", 0.1297, 0.3639, 0.4006], ["As", 0.3789, 0.1321, 0.3985], ["P", 0.1247, 0.8795, 0.3977], ["As", 0.3759, 0.6384, 0.4038], ["P", 0.6205, 0.387, 0.4002], ["As", 0.8693, 0.1298, 0.4046], ["P", 0.6317, 0.8723, 0.4021], ["As", 0.8684, 0.642, 0.3971], ["Ga", 0.0036, 0.2477, 0.356], ["Ga", 0.2459, 0.0043, 0.3543], ["Ga", 0.0067, 0.7498, 0.3532], ["Ga", 0.2462, 0.5031, 0.3577], ["Ga", 0.5099, 0.2572, 0.3546], ["Ga", 0.7459, 0.0016, 0.3568], ["Ga", 0.5084, 0.7509, 0.3562], ["Ga", 0.7463, 0.5059, 0.3547], ["P", 0.125, 0.125, 0.3104], ["As", 0.375, 0.375, 0.3104], ["P", 0.125, 0.625, 0.3104], ["As", 0.375, 0.875, 0.3104], ["P", 0.625, 0.125, 0.3104], ["As", 0.875, 0.375, 0.3104], ["P", 0.625, 0.625, 0.3104], ["As", 0.875, 0.875, 0.3104], ["Ga", 0.0044, 0.0, 0.266], ["Ga", 0.2456, 0.25, 0.266], ["Ga", 0.0044, 0.5, 0.266], ["Ga", 0.2456, 0.75, 0.266], ["Ga", 0.5044, 0.0, 0.266], ["Ga", 0.7456, 0.25, 0.266], ["Ga", 0.5044, 0.5, 0.266], ["Ga", 0.7456, 0.75, 0.266], ["P", 0.125, 0.375, 0.2217], ["As", 0.375, 0.125, 0.2217], ["P", 0.125, 0.875, 0.2217], ["As", 0.375, 0.625, 0.2217], ["P", 0.625, 0.375, 0.2217], ["As", 0.875, 0.125, 0.2217], ["P", 0.625, 0.875, 0.2217], ["As", 0.875, 0.625, 0.2217], ["Ga", 0.0044, 0.25, 0.1774], ["Ga", 0.2456, 0.0, 0.1774], ["Ga", 0.0044, 0.75, 0.1774], ["Ga", 0.2456, 0.5, 0.1774], ["Ga", 0.5044, 0.25, 0.1774], ["Ga", 0.7456, 0.0, 0.1774], ["Ga", 0.5044, 0.75, 0.1774], ["Ga", 0.7456, 0.5, 0.1774], ["P", 0.125, 0.125, 0.133], ["As", 0.375, 0.375, 0.133], ["P", 0.125, 0.625, 0.133], ["As", 0.375, 0.875, 0.133], ["P", 0.625, 0.125, 0.133], ["As", 0.875, 0.375, 0.133], ["P", 0.625, 0.625, 0.133], ["As", 0.875, 0.875, 0.133], ["Ga", 0.0067, 0.9983, 0.0871], ["Ga", 0.2439, 0.2515, 0.0886], ["Ga", 0.0056, 0.5008, 0.0876], ["Ga", 0.2491, 0.7456, 0.0866], ["Ga", 0.5057, 0.0001, 0.0892], ["Ga", 0.7502, 0.2424, 0.0902], ["Ga", 0.5041, 0.4993, 0.0879], ["Ga", 0.7488, 0.7477, 0.0892], ["P", 0.1196, 0.367, 0.0436], ["As", 0.3792, 0.1314, 0.044], ["P", 0.134, 0.8782, 0.0392], ["As", 0.3688, 0.6091, 0.0403], ["P", 0.6366, 0.3736, 0.0457], ["As", 0.8722, 0.1178, 0.0443], ["P", 0.629, 0.8734, 0.0473], ["As", 0.8821, 0.6329, 0.0416], ["Ga", 0.9826, 0.2568, 0.9993], ["Ga", 0.2738, 0.9945, 0.9972], ["Ga", 0.034, 0.7353, 0.996], ["Ga", 0.2291, 0.4813, 0.994], ["Ga", 0.5389, 0.2295, 0.0045], ["Ga", 0.7483, 0.9897, 0.9989], ["Ga", 0.4947, 0.7583, 0.0075], ["Ga", 0.7805, 0.4742, 0.0034], ["O", 0.206, 0.6319, 0.6649], ["Mg", 0.198, 0.4401, 0.5009], ["O", 0.1962, 0.7771, 0.496], ["O", 0.9009, 0.1268, 0.5285], ["Al", 0.0695, 0.9705, 0.8395], ["Al", 0.5904, 0.1259, 0.9263], ["O", 0.7821, 0.9157, 0.9482], ["O", 0.7591, 0.5951, 0.7271], ["Al", 0.0481, 0.6362, 0.6568], ["O", 0.873, 0.4056, 0.4648], ["O", 0.6845, 0.1325, 0.5629], ["O", 0.0245, 0.1455, 0.9611], ["O", 0.5743, 0.7112, 0.9593], ["O", 0.1074, 0.8175, 0.8359], ["Mg", 0.4987, 0.915, 0.5221], ["O", 0.982, 0.6796, 0.5469], ["O", 0.3664, 0.2885, 0.8739], ["Mg", 0.1956, 0.3929, 0.8784], ["O", 0.988, 0.6611, 0.7092], ["O", 0.3527, 0.2404, 0.7009], ["O", 0.0122, 0.7657, 0.9379], ["O", 0.6731, 0.8379, 0.5071], ["Mg", 0.8089, 0.7623, 0.5456], ["Al", 0.6053, 0.5854, 0.9259], ["Al", 0.2893, 0.2066, 0.5639], ["Mg", 0.8446, 0.6265, 0.8478], ["Mg", 0.3728, 0.4337, 0.5755], ["O", 0.2255, 0.0306, 0.8404], ["Al", 0.2057, 0.0768, 0.7835], ["O", 0.589, 0.1917, 0.7137], ["O", 0.8285, 0.4692, 0.5529], ["Al", 0.3958, 0.9634, 0.6102], ["O", 0.2549, 0.2238, 0.7854], ["Mg", 0.6506, 0.4259, 0.81], ["Mg", 0.2091, 0.9637, 0.5192], ["O", 0.1184, 0.5952, 0.9742], ["Mg", 0.0583, 0.2085, 0.5153], ["O", 0.8612, 0.8187, 0.7613], ["O", 0.2538, 0.3274, 0.6067], ["O", 0.7526, 0.2784, 0.8038], ["O", 0.8836, 0.4009, 0.7074], ["O", 0.4274, 0.7606, 0.5359], ["O", 0.9673, 0.6029, 0.8011], ["Al", 0.3213, 0.092, 0.6892], ["Mg", 0.2535, 0.5737, 0.7225], ["Al", 0.4446, 0.9788, 0.7669], ["O", 0.817, 0.9304, 0.5767], ["O", 0.8144, 0.6468, 0.4939], ["O", 0.5962, 0.432, 0.6943], ["O", 0.3047, 0.024, 0.7413], ["O", 0.4732, 0.5105, 0.9118], ["O", 0.575, 0.0585, 0.4893], ["O", 0.8917, 0.3795, 0.9732], ["Al", 0.8424, 0.7252, 0.7169], ["O", 0.141, 0.4339, 0.729], ["Mg", 0.4722, 0.8028, 0.691], ["Al", 0.5796, 0.7007, 0.8342], ["O", 0.4308, 0.684, 0.737], ["O", 0.3737, 0.8233, 0.6397], ["O", 0.0545, 0.0201, 0.7859], ["Mg", 0.5914, 0.6108, 0.7424], ["Al", 0.3972, 0.9177, 0.9296], ["O", 0.4241, 0.6577, 0.8309], ["Mg", 0.9128, 0.8831, 0.9073], ["O", 0.2137, 0.044, 0.654], ["O", 0.446, 0.0485, 0.6563], ["O", 0.3185, 0.0402, 0.5663], ["O", 0.0649, 0.9188, 0.5571], ["Mg", 0.0789, 0.3526, 0.5987], ["Al", 0.8601, 0.4575, 0.6079], ["O", 0.2077, 0.674, 0.7743], ["O", 0.9346, 0.5459, 0.8994], ["Al", 0.4858, 0.5281, 0.6661], ["O", 0.9851, 0.0278, 0.8814], ["O", 0.2922, 0.0354, 0.9383], ["O", 0.5367, 0.9415, 0.5843], ["O", 0.4115, 0.5611, 0.6182], ["Al", 0.9782, 0.2751, 0.7101], ["Al", 0.4151, 0.3648, 0.9202], ["O", 0.6593, 0.1596, 0.8783], ["O", 0.8773, 0.2712, 0.8969], ["O", 0.8564, 0.3001, 0.6124], ["Mg", 0.9733, 0.5131, 0.7463], ["O", 0.1807, 0.4328, 0.8188], ["Mg", 0.6102, 0.0192, 0.8421], ["Al", 0.4832, 0.3234, 0.7194], ["Al", 0.2911, 0.6916, 0.5324], ["Mg", 0.8289, 0.1618, 0.651], ["Mg", 0.8015, 0.2648, 0.5513], ["O", 0.6853, 0.7001, 0.5836], ["O", 0.7018, 0.0346, 0.649], ["Mg", 0.4082, 0.2548, 0.8129], ["O", 0.4327, 0.2757, 0.5568], ["O", 0.7294, 0.4248, 0.87], ["O", 0.1832, 0.5827, 0.8865], ["Al", 0.9995, 0.1716, 0.9073], ["O", 0.3741, 0.9227, 0.4704], ["O", 0.5056, 0.2552, 0.9455], ["O", 0.3524, 0.8029, 0.8976], ["Al", 0.7522, 0.4703, 0.6932], ["Al", 0.0972, 0.1246, 0.6338], ["Mg", 0.6525, 0.83, 0.9206], ["O", 0.7811, 0.7817, 0.6691], ["O", 0.5696, 0.6634, 0.6722], ["Al", 0.357, 0.7164, 0.784], ["Mg", 0.7506, 0.0165, 0.5105], ["O", 0.1072, 0.0616, 0.481], ["Mg", 0.9079, 0.1185, 0.7711], ["O", 0.5688, 0.5466, 0.4949], ["Al", 0.069, 0.7752, 0.579], ["O", 0.2798, 0.3996, 0.9467], ["O", 0.1209, 0.2427, 0.8858], ["Mg", 0.277, 0.862, 0.8474], ["O", 0.5015, 0.0946, 0.8003], ["Al", 0.0623, 0.6206, 0.9206], ["O", 0.7189, 0.5003, 0.9491], ["Al", 0.761, 0.269, 0.859], ["Mg", 0.8806, 0.8931, 0.638], ["Mg", 0.1301, 0.5943, 0.8254], ["Mg", 0.0317, 0.7623, 0.7793], ["O", 0.693, 0.3002, 0.4998], ["O", 0.0782, 0.2583, 0.6651], ["O", 0.7584, 0.5314, 0.6414], ["O", 0.6238, 0.849, 0.82], ["Mg", 0.7298, 0.4835, 0.4988], ["O", 0.2304, 0.2499, 0.5085], ["Mg", 0.5609, 0.2057, 0.5255], ["Al", 0.7808, 0.876, 0.8059], ["O", 0.0046, 0.5081, 0.6252], ["Al", 0.6953, 0.6798, 0.6372], ["O", 0.7643, 0.0341, 0.7992], ["O", 0.6507, 0.5973, 0.8014], ["O", 0.902, 0.8763, 0.4738], ["Al", 0.3072, 0.6854, 0.6255], ["O", 0.0489, 0.3917, 0.5376], ["O", 0.3755, 0.8673, 0.7969], ["O", 0.5366, 0.9781, 0.9094], ["Al", 0.9606, 0.5229, 0.5241], ["O", 0.6427, 0.1113, 0.9794], ["O", 0.6515, 0.6815, 0.884], ["O", 0.5143, 0.3501, 0.7755], ["O", 0.9563, 0.0504, 0.6271], ["O", 0.0068, 0.7701, 0.6299], ["Al", 0.6745, 0.0058, 0.5941], ["O", 0.3787, 0.4601, 0.699], ["O", 0.8493, 0.8145, 0.8524], ["O", 0.2178, 0.7271, 0.5819], ["Al", 0.839, 0.4257, 0.9166], ["Al", 0.1531, 0.3409, 0.7762], ["O", 0.3974, 0.8784, 0.9841], ["O", 0.0192, 0.2629, 0.7648], ["Mg", 0.5795, 0.684, 0.5331], ["Mg", 0.0184, 0.7343, 0.4858], ["O", 0.3496, 0.4032, 0.4622], ["O", 0.1027, 0.1648, 0.5784], ["Al", 0.9601, 0.0321, 0.5688], ["O", 0.5409, 0.9411, 0.7234], ["Mg", 0.6504, 0.1714, 0.7717], ["Mg", 0.2398, 0.353, 0.6738], ["O", 0.879, 0.1516, 0.7098], ["Mg", 0.2586, 0.1446, 0.8895], ["Al", 0.5818, 0.057, 0.6854], ["O", 0.2935, 0.5385, 0.5356], ["Mg", 0.3547, 0.6306, 0.8889], ["O", 0.0605, 0.5595, 0.479]]}, "structure_after_r2scan": {"lattice_angstrom": [[11.115, 0.0, 0.0], [0.0, 11.115, 0.0], [0.0, 0.0, 31.336]], "sites_fractional": [["Ga", 0.9986, 0.9891, 0.4449], ["Ga", 0.2768, 0.2529, 0.4499], ["Ga", 0.9826, 0.4855, 0.432], ["Ga", 0.2754, 0.8016, 0.443], ["Ga", 0.498, 0.9967, 0.4389], ["Ga", 0.7584, 0.2847, 0.4452], ["Ga", 0.481, 0.4898, 0.4495], ["Ga", 0.7587, 0.7729, 0.4576], ["P", 0.1279, 0.3613, 0.4006], ["As", 0.3777, 0.1304, 0.3981], ["P", 0.1233, 0.8786, 0.397], ["As", 0.3743, 0.6362, 0.4042], ["P", 0.619, 0.3846, 0.3999], ["As", 0.8679, 0.127, 0.4047], ["P", 0.6302, 0.8695, 0.4017], ["As", 0.8685, 0.6398, 0.3974], ["Ga", 0.002, 0.2458, 0.3562], ["Ga", 0.245, 0.0034, 0.3543], ["Ga", 0.0058, 0.7488, 0.3534], ["Ga", 0.2453, 0.5018, 0.3582], ["Ga", 0.5088, 0.2557, 0.3546], ["Ga", 0.7445, 0.9999, 0.3568], ["Ga", 0.5062, 0.7486, 0.3563], ["Ga", 0.745, 0.5047, 0.3551], ["P", 0.125, 0.125, 0.3104], ["As", 0.375, 0.375, 0.3104], ["P", 0.125, 0.625, 0.3104], ["As", 0.375, 0.875, 0.3104], ["P", 0.625, 0.125, 0.3104], ["As", 0.875, 0.375, 0.3104], ["P", 0.625, 0.625, 0.3104], ["As", 0.875, 0.875, 0.3104], ["Ga", 0.0044, 0.0, 0.266], ["Ga", 0.2456, 0.25, 0.266], ["Ga", 0.0044, 0.5, 0.266], ["Ga", 0.2456, 0.75, 0.266], ["Ga", 0.5044, 0.0, 0.266], ["Ga", 0.7456, 0.25, 0.266], ["Ga", 0.5044, 0.5, 0.266], ["Ga", 0.7456, 0.75, 0.266], ["P", 0.125, 0.375, 0.2217], ["As", 0.375, 0.125, 0.2217], ["P", 0.125, 0.875, 0.2217], ["As", 0.375, 0.625, 0.2217], ["P", 0.625, 0.375, 0.2217], ["As", 0.875, 0.125, 0.2217], ["P", 0.625, 0.875, 0.2217], ["As", 0.875, 0.625, 0.2217], ["Ga", 0.0044, 0.25, 0.1774], ["Ga", 0.2456, 0.0, 0.1774], ["Ga", 0.0044, 0.75, 0.1774], ["Ga", 0.2456, 0.5, 0.1774], ["Ga", 0.5044, 0.25, 0.1774], ["Ga", 0.7456, 0.0, 0.1774], ["Ga", 0.5044, 0.75, 0.1774], ["Ga", 0.7456, 0.5, 0.1774], ["P", 0.125, 0.125, 0.133], ["As", 0.375, 0.375, 0.133], ["P", 0.125, 0.625, 0.133], ["As", 0.375, 0.875, 0.133], ["P", 0.625, 0.125, 0.133], ["As", 0.875, 0.375, 0.133], ["P", 0.625, 0.625, 0.133], ["As", 0.875, 0.875, 0.133], ["Ga", 0.0064, 0.9987, 0.087], ["Ga", 0.244, 0.251, 0.0886], ["Ga", 0.0048, 0.5016, 0.0876], ["Ga", 0.2482, 0.7453, 0.0864], ["Ga", 0.5049, 0.0008, 0.0891], ["Ga", 0.7495, 0.2423, 0.09], ["Ga", 0.5035, 0.4996, 0.0878], ["Ga", 0.7482, 0.7476, 0.0891], ["P", 0.1181, 0.3664, 0.0438], ["As", 0.3777, 0.1306, 0.0434], ["P", 0.1323, 0.8776, 0.0391], ["As", 0.3668, 0.6075, 0.0396], ["P", 0.6348, 0.3728, 0.0454], ["As", 0.8704, 0.1168, 0.0436], ["P", 0.6278, 0.8733, 0.047], ["As", 0.8798, 0.6317, 0.041], ["Ga", 0.9819, 0.2567, 0.9993], ["Ga", 0.2712, 0.9941, 0.9966], ["Ga", 0.0315, 0.7344, 0.9959], ["Ga", 0.2254, 0.4798, 0.9934], ["Ga", 0.5376, 0.2282, 0.0041], ["Ga", 0.7456, 0.9886, 0.9978], ["Ga", 0.4923, 0.7586, 0.0074], ["Ga", 0.7782, 0.4727, 0.0028], ["O", 0.2033, 0.6246, 0.6651], ["Mg", 0.1973, 0.4333, 0.5006], ["O", 0.1917, 0.7721, 0.4954], ["O", 0.9006, 0.1192, 0.5298], ["Al", 0.0629, 0.9778, 0.8381], ["Al", 0.5852, 0.1241, 0.9257], ["O", 0.7791, 0.9158, 0.9468], ["O", 0.7471, 0.5841, 0.7268], ["Al", 0.0445, 0.6285, 0.6581], ["O", 0.869, 0.4013, 0.4631], ["O", 0.6823, 0.1221, 0.5622], ["O", 0.0291, 0.1474, 0.961], ["O", 0.5709, 0.711, 0.9589], ["O", 0.0962, 0.8242, 0.8345], ["Mg", 0.4954, 0.9109, 0.5212], ["O", 0.9781, 0.6747, 0.548], ["O", 0.3634, 0.2868, 0.8734], ["Mg", 0.1923, 0.3909, 0.8787], ["O", 0.9806, 0.6504, 0.7099], ["O", 0.3561, 0.2341, 0.6981], ["O", 0.0083, 0.7644, 0.9377], ["O", 0.669, 0.8337, 0.5069], ["Mg", 0.8022, 0.7542, 0.5464], ["Al", 0.5997, 0.5833, 0.9265], ["Al", 0.2858, 0.1999, 0.5651], ["Mg", 0.8382, 0.6225, 0.8487], ["Mg", 0.3732, 0.4265, 0.5744], ["O", 0.2211, 0.0326, 0.8399], ["Al", 0.2037, 0.0776, 0.7831], ["O", 0.589, 0.1787, 0.7137], ["O", 0.8296, 0.4646, 0.5529], ["Al", 0.3958, 0.9535, 0.6096], ["O", 0.2544, 0.2238, 0.783], ["Mg", 0.6583, 0.4213, 0.8076], ["Mg", 0.2054, 0.9571, 0.5199], ["O", 0.1136, 0.5933, 0.9742], ["Mg", 0.0583, 0.2008, 0.5171], ["O", 0.8531, 0.8086, 0.7618], ["O", 0.2566, 0.3259, 0.6075], ["O", 0.7601, 0.2682, 0.8032], ["O", 0.8816, 0.3979, 0.7053], ["O", 0.4213, 0.7577, 0.5345], ["O", 0.9608, 0.5946, 0.8019], ["Al", 0.3197, 0.0854, 0.6889], ["Mg", 0.2566, 0.5719, 0.7232], ["Al", 0.4401, 0.972, 0.7677], ["O", 0.8143, 0.9205, 0.5777], ["O", 0.8109, 0.6456, 0.4935], ["O", 0.5962, 0.4111, 0.6874], ["O", 0.3024, 0.021, 0.7414], ["O", 0.4675, 0.5087, 0.9125], ["O", 0.5725, 0.0542, 0.4878], ["O", 0.8904, 0.3794, 0.973], ["Al", 0.8348, 0.7129, 0.718], ["O", 0.1461, 0.4326, 0.7282], ["Mg", 0.4624, 0.7953, 0.691], ["Al", 0.5727, 0.6949, 0.8343], ["O", 0.4193, 0.6818, 0.7378], ["O", 0.3706, 0.8138, 0.6383], ["O", 0.0484, 0.0357, 0.7859], ["Mg", 0.5808, 0.6102, 0.7428], ["Al", 0.3944, 0.9153, 0.9294], ["O", 0.4173, 0.6527, 0.8314], ["Mg", 0.9103, 0.8807, 0.9061], ["O", 0.2075, 0.0379, 0.6558], ["O", 0.444, 0.0367, 0.6563], ["O", 0.3173, 0.0318, 0.5665], ["O", 0.0618, 0.9114, 0.5578], ["Mg", 0.0831, 0.3492, 0.5999], ["Al", 0.8583, 0.4511, 0.6084], ["O", 0.1992, 0.6706, 0.7752], ["O", 0.9305, 0.5432, 0.8998], ["Al", 0.4857, 0.516, 0.6646], ["O", 0.9792, 0.0285, 0.8812], ["O", 0.2902, 0.0341, 0.9374], ["O", 0.5356, 0.9331, 0.5835], ["O", 0.4094, 0.5531, 0.6176], ["Al", 0.976, 0.2724, 0.7095], ["Al", 0.4104, 0.3625, 0.9201], ["O", 0.6524, 0.1586, 0.8774], ["O", 0.8718, 0.2669, 0.8983], ["O", 0.8476, 0.2942, 0.613], ["Mg", 0.9728, 0.5006, 0.7476], ["O", 0.1839, 0.4304, 0.8189], ["Mg", 0.6053, 0.0137, 0.8423], ["Al", 0.4867, 0.3128, 0.7174], ["Al", 0.2866, 0.6856, 0.5317], ["Mg", 0.823, 0.1571, 0.6526], ["Mg", 0.7986, 0.2563, 0.552], ["O", 0.6772, 0.6939, 0.5842], ["O", 0.6999, 0.0246, 0.6493], ["Mg", 0.4063, 0.254, 0.8123], ["O", 0.43, 0.267, 0.5563], ["O", 0.7305, 0.421, 0.868], ["O", 0.1767, 0.5825, 0.8864], ["Al", 0.9968, 0.1704, 0.9077], ["O", 0.3724, 0.9178, 0.4688], ["O", 0.5004, 0.253, 0.9453], ["O", 0.3455, 0.8015, 0.8976], ["Al", 0.7474, 0.4621, 0.6917], ["Al", 0.0946, 0.1198, 0.6342], ["Mg", 0.6517, 0.8264, 0.9196], ["O", 0.7761, 0.774, 0.6702], ["O", 0.5637, 0.6538, 0.6732], ["Al", 0.3477, 0.7141, 0.7855], ["Mg", 0.746, 0.0115, 0.5096], ["O", 0.1055, 0.0556, 0.4814], ["Mg", 0.8965, 0.1346, 0.7745], ["O", 0.5684, 0.5411, 0.4951], ["Al", 0.0654, 0.7687, 0.5806], ["O", 0.2729, 0.3979, 0.9452], ["O", 0.1155, 0.2408, 0.884], ["Mg", 0.2661, 0.8624, 0.8484], ["O", 0.4956, 0.0893, 0.8007], ["Al", 0.0571, 0.6186, 0.921], ["O", 0.714, 0.496, 0.9484], ["Al", 0.7593, 0.2641, 0.8592], ["Mg", 0.8776, 0.8884, 0.6409], ["Mg", 0.1239, 0.587, 0.8257], ["Mg", 0.0237, 0.754, 0.7802], ["O", 0.6929, 0.2938, 0.5], ["O", 0.0769, 0.2554, 0.6649], ["O", 0.7574, 0.5287, 0.6409], ["O", 0.6157, 0.8429, 0.8191], ["Mg", 0.7313, 0.4804, 0.4989], ["O", 0.2294, 0.2448, 0.5081], ["Mg", 0.5588, 0.1988, 0.5251], ["Al", 0.7732, 0.871, 0.8058], ["O", 0.0033, 0.5027, 0.6247], ["Al", 0.6898, 0.674, 0.6379], ["O", 0.7571, 0.0287, 0.7998], ["O", 0.6424, 0.5923, 0.8009], ["O", 0.8982, 0.874, 0.4734], ["Al", 0.3035, 0.6757, 0.6251], ["O", 0.0506, 0.3857, 0.5387], ["O", 0.3662, 0.8644, 0.798], ["O", 0.5338, 0.9753, 0.9088], ["Al", 0.9649, 0.5178, 0.5271], ["O", 0.6392, 0.1097, 0.9785], ["O", 0.6458, 0.6757, 0.8837], ["O", 0.5235, 0.338, 0.774], ["O", 0.9527, 0.047, 0.6268], ["O", 0.0042, 0.7643, 0.6315], ["Al", 0.6725, 0.997, 0.5943], ["O", 0.3835, 0.4562, 0.7009], ["O", 0.8389, 0.8102, 0.8529], ["O", 0.2127, 0.7155, 0.5814], ["Al", 0.835, 0.4224, 0.9166], ["Al", 0.1536, 0.3419, 0.7758], ["O", 0.3947, 0.8783, 0.9839], ["O", 0.0117, 0.2787, 0.765], ["Mg", 0.5723, 0.6789, 0.5338], ["Mg", 0.0117, 0.73, 0.4869], ["O", 0.3472, 0.3989, 0.4603], ["O", 0.1101, 0.1633, 0.5794], ["Al", 0.9521, 0.0194, 0.5694], ["O", 0.5351, 0.9304, 0.7241], ["Mg", 0.6425, 0.1681, 0.7728], ["Mg", 0.2419, 0.3508, 0.6746], ["O", 0.8785, 0.1492, 0.7108], ["Mg", 0.2546, 0.1445, 0.8895], ["Al", 0.5795, 0.0444, 0.686], ["O", 0.2956, 0.5327, 0.5339], ["Mg", 0.3484, 0.6293, 0.8897], ["O", 0.057, 0.5543, 0.4804]]}, "definitions": "The barrier for holes is the channel's valence edge less the insulator's, and that for electrons is the insulator's conduction edge less the channel's. By our own rule, the glass's valence edge passes over one filled level for every 20 anions, which in oxides usually puts it 0.2 to 0.7 eV under the highest, and with nitrogen can put it further. Its conduction edge passes over up to as many empty levels that are spread over fewer than ten atoms.", "run_times": ["r²SCAN and HSE06 on the channel's crystal in our DFT code (8 atoms): 49 s on 16 vCPUs (AMD EPYC).", "melt, quench and vibrations of the glass with PET-MAD, 6 runs (126 atoms): 1,269 to 2,663 s each on 4 vCPUs (AMD EPYC, Intel Xeon).", "r²SCAN relaxation of the glass in our DFT code, 6 runs (126 atoms): 90 to 244 s each on 16 vCPUs (AMD EPYC, Intel Xeon).", "levels of the glass in our DFT code, once with HSE06 and twice with dielectric-dependent PBE0, 6 runs (126 atoms): 185 to 324 s each on 16 vCPUs (AMD EPYC).", "melt and quench of the insulator on the channel with PET-MAD, 10 runs (253 atoms): 634 to 1,503 s each on 16 vCPUs (AMD EPYC, Intel Xeon).", "r²SCAN relaxation of the stack in our DFT code, 10 runs (253 atoms): 143 to 436 s each on 16 vCPUs (AMD EPYC, Intel Xeon)."]}